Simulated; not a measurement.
{"formula": "ZnSnAs2", "space_group": "I-42d", "property": "sound speeds, the Debye temperature, and rough estimates of the thermal conductivity", "method": {"name": "Christoffel's equation for sound, starting from the crystal as relaxed in PBEsol", "program": "dft", "run_in": "PBEsol", "by_quantity": ["Debye temperature, longitudinal speed of sound, transverse speed of sound: PBEsol, from the elastic constants"], "in_general": "The elastic constants, from strained cells in the ground state's own method, give the speeds and the Debye temperature. Cahill's model gives the conductivity of a glass, and Slack's formula a rough one for the crystal, with no scattering calculated and the anharmonicity guessed from Poisson's ratio. In our test on 51 measured crystals, with r²SCAN's elastic constants, Slack's was typically off by a factor of 2.6, either way. The ground state's own program gives the stresses. Our own scripts fit the elastic constants to them, and apply the published formulas."}, "values": {"longitudinal_sound_speed_of_a_polycrystal_in_km/s": 4.34, "shear_sound_speed_of_a_polycrystal_in_km/s": 2.42, "Debye_mean_of_the_sound_speeds_in_km/s": 2.67, "highest_sound_speed_in_any_direction_in_km/s": 4.62, "lowest_sound_speed_in_any_direction_in_km/s": 1.94, "acoustic_impedance_of_a_polycrystal_in_MRayl": 24.0, "Debye_temperature_from_the_elastic_constants_in_K": 272, "least_lattice_thermal_conductivity_at_300_K_by_Cahill's_model_in_W/(m_K)": 0.56, "lattice_thermal_conductivity_at_300_K_by_Slack's_formula_in_W/(m_K)": null}, "structure": {"cell": {"a": 5.842, "c": 11.727}, "sites": [["Zn", "4a", 0, 0, 0], ["Sn", "4b", 0, 0, 0.5], ["As", "8d", 0.2243, 0.25, 0.125]], "relaxed_in": "PBEsol", "starting_structure": "a measured one from the Crystallography Open Database"}, "notes_on_the_results": {"notes": ["Sound, from the elastic constants by the DFT code's PBEsol: in a polycrystal 4.34 km/s lengthwise and 2.42 in shear, from a bulk modulus of 61.0 GPa, a shear modulus of 32.4 GPa and a density of 5.54 g/cm³. Its acoustic impedance is 24.0 MRayl.", "The three waves' speeds in km/s are 4.00, 2.79 and 2.78 along a; 4.05, 2.78 and 2.78 along c. Over all directions they range from 1.94 to 4.62.", "Debye temperature: 272 K, from a mean speed of 2.67 km/s, which is over the single crystal's directions and weights the slowest waves most.", "Cahill's model gives 0.56 W/(m K) at 300 K for the conductivity that its lattice would have as a glass, which is roughly the least that it could have.", "In PBEsol it is a metal, whose electrons carry and scatter heat, so Slack's estimate is left out."]}, "run_times": {"this_calculation": ["PBEsol relaxation in a fixed cell for the elastic constants, 4 runs (8 atoms, 12×12×12 k-mesh): from 1.9 min to 3.0 min (both of those: 6 steps) on 16 vCPUs, summing to 9.7 min."]}}